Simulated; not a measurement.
{"title": "SF₆ breaking its S–F bond, on a free monolayer of MoS₂, with one top S in 16 missing", "sort": "an etchant's dissociation", "process": "chemical etching, by neutral molecules or atoms in a vacuum, with no ions, light or solvent", "equation": "the surface + SF₆(g) → F (on 3 Mo) + SF₅ (near the surface, with no covalent bond to it), where the SF₅ is held as an anion, with a Bader charge of -0.8", "notation": "A star marks an atom that is bound to the rest of the solid, a dot a dangling bond, and (g) one molecule or atom in the gas.", "surface": "a free monolayer of MoS₂, with one top S in 16 missing.", "molecules": ["SF₆, sulfur hexafluoride"], "series": [{"series": "A molecule breaks one of its bonds on a bare surface (the surface: a free monolayer of MoS₂, with one top S in 16 missing)", "what_changes": "the etchant", "here": "SF₆"}, {"series": "A molecule breaks one of its bonds on a bare surface (the etchant: SF₆)", "what_changes": "the surface and its site", "here": "a free monolayer of MoS₂, with one top S in 16 missing"}], "method": {"slab": "The sheet has the bulk crystal's lattice, and one atom is held so that it can't drift. For this record DFT relaxed all but the 1 held atoms of the slab's 47 (Mo₁₆S₃₁), in a periodic cell of 12.69 by 12.69 Å at 120° (1.40 nm²) that is 20 Å high. The cell's sides and the held atoms' places were set beforehand, with our DFT code, another plane-wave PAW code.", "dft": "Plane-wave PAW DFT in VASP 6.6.1, with a cutoff of 500 eV, a 2×2 mesh of k-points shifted from Γ by 0.5 and 0.5 of a step, Gaussian smearing of 0.01 eV and a dipole correction. Each gas is one molecule in a box, at the same cutoff. The PAW datasets are VASP's F_GW_new, Mo_sv_GW and S_h, whose projectors are applied in real space on slabs. Structures were converged on r²SCAN+rVV10's own forces, to 0.03 eV/Å unless a doubt says otherwise, by our optimiser, in which a learned potential only chooses the next point. Each energy is then a single point from a fresh start, with its total moment held at a whole number. Where a closed shell on a slab had orbitals that polarise easily, or a narrow gap, a start with opposed moments was tried too, and a triplet if that won, if the gap was narrow or, in r²SCAN+rVV10, if one atom had filled and empty levels close together. A molecule with a small gap was tried at other total moments. Other methods began from r²SCAN+rVV10's moments, and on a slab kept an open shell's total. The lowest state is given, and that search can miss a lower one. The values in HSE06-D3(BJ), rev-vdW-DF2 and RPBE are such single points on r²SCAN+rVV10's structures, and not those methods' own minima or saddles. RPBE has no dispersion term, so can put a state that dispersion binds, as it does a large adsorbed molecule, far too high. Short launches in RPBE start each run, seed its spins, and print the charges of r²SCAN+rVV10's orbitals, which they then hold still. Their energies and forces, of which VASP can warn, aren't used. HSE06's exact exchange is on VASP's coarser grid (PRECFOCK = Fast), which by an estimate puts about 1% of such cases off by 0.02 to 0.05 eV, or over 10% of a small value.", "search": "Paths were searched with the potential PET-MAD (PET-MAD-S 1.6, learned from r²SCAN without spin), with D3(BJ) added. From 8 choices of reacting atoms it relaxed 100 poses with the bonds half made, tried to climb from 15 of them to saddles, and drove the bonds from 10 other starts, and found 10 paths, repeats included. The choices were of these sorts: with only F drawn to Mo; with F drawn to Mo and S to S; with F drawn to Mo and S to Mo. 3 of the lowest paths were then tried in DFT. The record gives one that runs downhill from the gas if there is one, and otherwise the lowest, preferring those without side reactions. Each saddle has a negative curvature in DFT, and was followed down on both sides. A lower path, or another reaction altogether, may exist. Any barrier between the gas and the path's start wasn't searched for in DFT. Beside those counts, a second search from 31 new starts, with another learned potential, offered DFT no further path. The lowest product was sought from poses of the whole gas, and then by 210 relaxations in another learned potential, with the fragments set down at random sites or as in like cases' products. DFT relaxed 4 of the forms that those searches gave. The times that are listed leave out those searches' runs on the potentials.", "zero_point_terms": "They are harmonic, from the vibrations of 12 atoms at and around the reacting bonds, with all the others held. DFT's are from central differences of 0.03 Å, which soften the turning of an X–H, so that a free H₂'s or HF's reads up to about 200i cm⁻¹. "}, "known_errors": ["This sort of step hasn't been checked against measurements. Where 17 saddles from the same search were set against experiments, mostly for small molecules on silicon and metals, r²SCAN+rVV10's energy from the gas was off by 0.38 eV on average (70% of their mean size), and too low in 16. These checks, and any counts of repeated searches, are from calculations in our DFT code, another code. The quickest 26 of 28 steps that were searched afresh in both codes had the same sort of outcome, though in one a search found only a part of the path. Their r²SCAN+rVV10 barriers and other energies differed by a mean 0.018 eV (under 2%), and by at most 0.05 eV but for two reaction energies (0.13 and 0.28 eV), whose searches probably found different products. The other 2 weren't compared.", "In a random 44 steps with a whole barrier, a harder search from another seed moved that by a mean 0.04 eV (3%), and lowered no highest saddle by over 0.05 eV, but in two it found only a barrier 0.3 or 0.5 eV (5 or 48%) higher. Of eight with a partial or stray path, it lowered one by 1.05 eV (75% of those barriers' mean). Of 11 with no barrier, it gave a saddle in one. ", "Energies are electronic ones, extrapolated to no smearing, with no zero-point, thermal or entropy terms and no spin–orbit coupling. They hold for this slab and coverage, and the slab's size wasn't varied for this case.", "The usual search tries only some starts, at nearby pairs of sites, so for a dissociation it can miss a much easier route, such as an attack from another side or by a farther atom."], "reacting_bonds": {"mechanism_searched": "One S–F bond parts. The halves were drawn towards open atoms of the surface, but are free to end anywhere, or to part further.", "site_and_mechanism": "with only F drawn to Mo", "bonds_to_break": ["F49–S48"], "pairs_that_the_search_drew_together": ["Mo20–F49"]}, "outcome": "One saddle was found on the path.", "values": [{"quantity": "barrier", "definition": "The energy of the saddle less that of the path's start.", "eV": {"r²SCAN+rVV10": 0.91, "HSE06-D3(BJ)": 1.35, "rev-vdW-DF2": 0.53, "RPBE": 1.02}, "agreement": "The slab's 3 methods with dispersion span 0.82 eV, or 90% of r²SCAN+rVV10's value.", "zero_point_term_to_add_eV": {"r²SCAN+rVV10": -0.11}}, {"quantity": "saddle's energy from the gas", "definition": "The energy of the saddle less that of the reactants apart. It's negative where the saddle lies below the gas's level.", "eV": {"r²SCAN+rVV10": 0.61, "HSE06-D3(BJ)": 1.0, "rev-vdW-DF2": 0.25, "RPBE": 1.16}, "agreement": "The slab's 3 methods with dispersion agree on the sign, and span 0.75 eV, or 123% of r²SCAN+rVV10's value. RPBE, without dispersion, has the same sign as r²SCAN+rVV10.", "zero_point_term_to_add_eV": {"r²SCAN+rVV10": -0.1}}, {"quantity": "reverse barrier", "definition": "The energy of the saddle less that of the path's end.", "eV": {"r²SCAN+rVV10": 1.67, "HSE06-D3(BJ)": 1.64, "rev-vdW-DF2": 1.72, "RPBE": 1.52}, "agreement": "The slab's 3 methods with dispersion span 0.08 eV, or 5% of r²SCAN+rVV10's value.", "zero_point_term_to_add_eV": {"r²SCAN+rVV10": 0.04}}, {"quantity": "largest rise", "definition": "Each method's own largest rise from one state to a later one, between the reactants and the products, among the states that it calculated. In r²SCAN+rVV10 it's from the path's start to the saddle.", "eV": {"r²SCAN+rVV10": 0.91, "HSE06-D3(BJ)": 1.35, "rev-vdW-DF2": 0.53, "RPBE": 1.16}, "agreement": "The slab's 3 methods with dispersion span 0.82 eV, or 90% of r²SCAN+rVV10's value.", "zero_point_term_to_add_eV": {"r²SCAN+rVV10": -0.11}}, {"quantity": "adsorption energy", "definition": "The energy of the path's start less that of the reactants apart. It's negative where the gas binds, before it reacts. Only places near the reacting sites were searched.", "eV": {"r²SCAN+rVV10": -0.31, "HSE06-D3(BJ)": -0.34, "rev-vdW-DF2": -0.27, "RPBE": 0.14}, "agreement": "The slab's 3 methods with dispersion agree on the sign, and span 0.07 eV, or 23% of r²SCAN+rVV10's value. RPBE, without dispersion, has the opposite sign to r²SCAN+rVV10.", "zero_point_term_to_add_eV": {"r²SCAN+rVV10": 0.01}}, {"quantity": "reaction energy", "definition": "The energy of the path's end less that of the reactants apart. It's negative where the step releases energy. The product is the minimum in which this path ends, and may not be the lowest.", "eV": {"r²SCAN+rVV10": -1.06, "HSE06-D3(BJ)": -0.63, "rev-vdW-DF2": -1.47, "RPBE": -0.36}, "agreement": "The slab's 3 methods with dispersion agree on the sign, and span 0.84 eV, or 79% of r²SCAN+rVV10's value. RPBE, without dispersion, has the same sign as r²SCAN+rVV10.", "zero_point_term_to_add_eV": {"r²SCAN+rVV10": -0.14}}], "rate_constants": {"about": "log₁₀ of rates in s⁻¹ over one saddle at one site, by harmonic transition-state theory. Each takes its method's energies, and r²SCAN+rVV10's quantum vibrations of the atoms that the zero-point terms cover, with those under 50 cm⁻¹ raised to that. The spread is that of the methods with dispersion. It isn't the whole error, since tunnelling, other paths, anharmonic motion and the other atoms' entropy are left out. None is given where a barrier is too low for the theory, or from a molecule that the method binds by under 3kT. They haven't been checked against measurements, and aren't rates of growth or etching.", "tables": [{"of": "From the gas over the saddle. It's for a free site and an ideal gas at 1 Torr, and holds while adsorbed molecules mostly desorb again. None is given where they would mostly fill the site.", "rates": [{"celsius": 25, "log10_per_second": {"r²SCAN+rVV10": -6.9, "HSE06-D3(BJ)": -13.6, "rev-vdW-DF2": -1.0, "RPBE": -16.3}, "spread_in_decades": 12.6}, {"celsius": 250, "log10_per_second": {"r²SCAN+rVV10": -2.5, "HSE06-D3(BJ)": -6.3, "rev-vdW-DF2": 0.9, "RPBE": -7.8}, "spread_in_decades": 7.2}, {"celsius": 600, "log10_per_second": {"r²SCAN+rVV10": 0.2, "HSE06-D3(BJ)": -2.1, "rev-vdW-DF2": 2.2, "RPBE": -3.1}, "spread_in_decades": 4.3}]}, {"of": "From the path's start over the saddle. The molecule can desorb instead, so this doesn't rank gases by how readily they react.", "rates": [{"celsius": 25, "log10_per_second": {"r²SCAN+rVV10": -1.2, "HSE06-D3(BJ)": -8.6, "rev-vdW-DF2": 5.3, "RPBE": null}, "spread_in_decades": 13.9}, {"celsius": 250, "log10_per_second": {"r²SCAN+rVV10": 5.0, "HSE06-D3(BJ)": 0.8, "rev-vdW-DF2": 8.7, "RPBE": null}, "spread_in_decades": 7.9}, {"celsius": 600, "log10_per_second": {"r²SCAN+rVV10": 8.4, "HSE06-D3(BJ)": 5.8, "rev-vdW-DF2": 10.6, "RPBE": null}, "spread_in_decades": 4.8}]}, {"of": "Backwards from the path's end over the saddle.", "rates": [{"celsius": 25, "log10_per_second": {"r²SCAN+rVV10": -16.7, "HSE06-D3(BJ)": -16.2, "rev-vdW-DF2": -17.7, "RPBE": -14.2}, "spread_in_decades": 1.5}, {"celsius": 250, "log10_per_second": {"r²SCAN+rVV10": -4.3, "HSE06-D3(BJ)": -4.1, "rev-vdW-DF2": -4.9, "RPBE": -2.9}, "spread_in_decades": 0.8}, {"celsius": 600, "log10_per_second": {"r²SCAN+rVV10": 2.2, "HSE06-D3(BJ)": 2.3, "rev-vdW-DF2": 1.8, "RPBE": 3.0}, "spread_in_decades": 0.5}]}]}, "notes": ["A separate search over sites and conformers found no product of this equation alone that lies more than 0.05 eV below this path's."], "states": {"about": "All of these are r²SCAN+rVV10's, unless a key names another method. An atom's number is its place in the cell, and a bonded neighbour is any atom within about 1.3 times the sum of the covalent radii, which at a saddle can be a mere contact. Energies count from the surface before the step, with any arriving gas far away. An imaginary wavenumber is from DFT's curvature along a direction that the optimiser's model gave, so its size is roughly a lower limit. A slab's gap and edges are those of the whole thin slab at its k-points, surface states and underside included, so they aren't the material's own. Those points omit Γ, so they can overstate even the slab's gap, and serve only to compare states. Where a molecule has no bound empty level, its LUMO is a state of its box. The dipole is the whole cell's, and is positive where its positive end is on top. Bader's charges are from VASP's smooth valence density, in basins that critic2 found, and in tests lay up to 0.23 e from those of our DFT code (about 6% of Si's, and 10% of H's). ", "in_order": [{"state": "the surface before the step", "is": "a minimum", "bonded_neighbours_Å": {"Mo20": "S16 2.37, S4 2.39, S1 2.39, S33 2.39, S36 2.39"}, "bader_charges_e": {"Mo20": 1.14}, "gap_eV": {"r²SCAN+rVV10": 1.22, "HSE06-D3(BJ)": 1.68}, "band_edges_from_the_vacuum_eV": {"r²SCAN+rVV10": {"highest_filled": -6.07, "lowest_empty": -4.85}, "HSE06-D3(BJ)": {"highest_filled": -6.28, "lowest_empty": -4.6}}, "dipole_e_Å": 0.0}, {"state": "the arriving gas", "is": "a molecule of SF₆", "lengths_Å": {"F49–S48": 1.57}, "bonded_neighbours_Å": {"S48": "F51 1.57, F52 1.57, F53 1.57, F54 1.57, F50 1.57, F49 1.57", "F49": "S48 1.57"}, "bader_charges_e": {"S48": 3.95, "F49": -0.66}, "homo_lumo_gap_eV": {"r²SCAN+rVV10": 8.13, "HSE06-D3(BJ)": 9.95}}, {"state": "the path's start", "is": "a minimum", "energy_eV": -0.31, "lengths_Å": {"F49–S48": 1.58, "Mo20–F49": 3.75}, "bonded_neighbours_Å": {"Mo20": "S16 2.37, S4 2.39, S1 2.39, S36 2.40, S33 2.40", "S48": "F54 1.57, F52 1.57, F53 1.57, F51 1.57, F50 1.57, F49 1.58", "F49": "S48 1.58"}, "bader_charges_e": {"Mo20": 1.14, "S48": 3.94, "F49": -0.68, "sum over the atoms from the gas": -0.04}, "gap_eV": {"r²SCAN+rVV10": 1.21, "HSE06-D3(BJ)": 1.67}, "dipole_e_Å": 0.03}, {"state": "the saddle", "is": "a saddle", "energy_eV": 0.61, "lengths_Å": {"F49–S48": 1.98, "Mo20–F49": 2.76}, "imaginary_wavenumber_per_cm": 389, "bonded_neighbours_Å": {"Mo20": "S16 2.36, S1 2.39, S36 2.39, S4 2.39, S33 2.39", "S48": "F54 1.56, F51 1.61, F50 1.61, F52 1.61, F53 1.61, F49 1.98", "F49": "S48 1.98"}, "bader_charges_e": {"Mo20": 1.23, "S48": 3.27, "F49": -0.61, "sum over the atoms from the gas": -0.52}, "gap_eV": {"r²SCAN+rVV10": 1.01, "HSE06-D3(BJ)": 1.42}, "dipole_e_Å": -0.15}, {"state": "the path's end", "is": "a minimum", "energy_eV": -1.06, "lengths_Å": {"F49–S48": 2.92, "Mo20–F49": 2.19}, "bonded_neighbours_Å": {"Mo20": "F49 2.19, S4 2.38, S1 2.38, S36 2.39, S33 2.39, S16 2.40", "S48": "F54 1.57, F51 1.69, F53 1.71, F50 1.76, F52 1.80", "F49": "Mo32 2.17, Mo31 2.17, Mo20 2.19"}, "bader_charges_e": {"Mo20": 1.36, "S48": 2.42, "F49": -0.69, "sum over the atoms from the gas": -1.52}, "gap_eV": {"r²SCAN+rVV10": 0.69, "HSE06-D3(BJ)": 1.35}, "dipole_e_Å": -1.25, "other_bonds_since_the_reactants": "Mo31–F49 and Mo32–F49 formed"}]}, "structures": {"about": "Positions in Å of the reacting groups and the atoms that hold them, with the vacuum along +z. The minima and saddles are r²SCAN+rVV10's. The slab is periodic in its plane, so two bonded atoms may be printed a cell apart.", "the path's start": "S1 -4.76 11.91 6.05; S4 -3.20 9.20 6.05; S16 -6.36 9.18 6.00; Mo20 -4.82 10.07 7.57; Mo31 -6.36 7.40 7.57; Mo32 -7.90 10.07 7.57; S33 -4.82 11.85 9.16; S36 -3.28 9.17 9.16; S48 -6.33 9.18 12.47; F49 -6.32 9.16 10.89; F50 -7.83 8.70 12.46; F51 -6.81 10.68 12.44; F52 -5.85 7.68 12.48; F53 -4.83 9.66 12.46; F54 -6.33 9.20 14.04", "the saddle": "S1 -4.76 11.91 6.05; S4 -3.21 9.22 6.04; S16 -6.36 9.20 6.06; Mo20 -4.80 10.09 7.60; Mo31 -6.35 7.40 7.60; Mo32 -7.91 10.10 7.60; S33 -4.80 11.91 9.16; S36 -3.21 9.18 9.14; S48 -6.36 9.20 11.68; F49 -6.36 9.20 9.70; F50 -7.90 8.72 11.68; F51 -6.84 10.75 11.68; F52 -5.88 7.66 11.67; F53 -4.82 9.69 11.67; F54 -6.36 9.20 13.25", "the path's end": "S1 -4.76 11.91 6.05; S4 -3.20 9.19 6.05; S16 -6.37 9.17 6.02; Mo20 -4.79 10.09 7.59; Mo31 -6.36 7.35 7.59; Mo32 -7.95 10.08 7.59; S33 -4.79 11.89 9.17; S36 -3.23 9.18 9.17; S48 -5.88 10.06 11.51; F49 -6.38 9.17 8.78; F50 -7.55 9.55 11.26; F51 -6.41 11.57 12.05; F52 -5.34 8.40 11.12; F53 -4.28 10.47 11.93; F54 -6.05 9.54 12.98"}, "run_times": ["search for the step's paths with the learned potential PET-MAD and D3(BJ) (54 atoms): 582 s on 16 vCPUs (AMD EPYC).", "starts for a second search with the learned potential PET-MAD and D3(BJ) (54 atoms): 100 s on 8 vCPUs (Intel Xeon).", "searches for saddles and their ends with a learned potential, and not DFT (54 atoms): 39 s on one shared H100.", "r²SCAN+rVV10 relaxation in VASP, with the learned potential PET-MAD choosing the steps, 6 runs (47 to 54 atoms): 660 to 3,218 s each on 32 vCPUs (AMD EPYC, Intel Xeon).", "r²SCAN+rVV10 single point in VASP, after a rough start in RPBE, 9 runs (47 to 54 atoms): 1,549 to 2,967 s each on 32 vCPUs (AMD EPYC, Intel Xeon).", "r²SCAN+rVV10 relaxation of a molecule in VASP, with the learned potential PET-MAD choosing the steps (7 atoms): 392 s on 8 vCPUs (AMD EPYC).", "r²SCAN+rVV10 single point of a molecule in VASP, after a rough start in RPBE (7 atoms): 112 s on 8 vCPUs (AMD EPYC).", "r²SCAN+rVV10 search for saddles and their ends in VASP, with the learned potential PET-MAD choosing the steps (54 atoms): 5,946 s on 32 vCPUs (AMD EPYC).", "rev-vdW-DF2 single point of a molecule in VASP, after a rough start in RPBE (7 atoms): 43 s on 8 vCPUs (AMD EPYC).", "RPBE single point of a molecule in VASP, after a rough start in RPBE (7 atoms): 21 s on 8 vCPUs (AMD EPYC).", "HSE06-D3(BJ) single point of a molecule in VASP, after a rough start in RPBE (7 atoms): 34 s on 8 vCPUs (Intel Xeon).", "rev-vdW-DF2 single point in VASP, after a rough start in RPBE, 4 runs (47 to 54 atoms): 695 to 1,367 s each on 16 vCPUs (AMD EPYC).", "RPBE single point in VASP, after a rough start in RPBE, 4 runs (47 to 54 atoms): 499 to 998 s each on 16 vCPUs (AMD EPYC).", "HSE06-D3(BJ) single point in VASP, after a rough start in RPBE, 4 runs (47 to 54 atoms): 4,076 to 8,239 s each on 32 vCPUs (AMD EPYC, Intel Xeon).", "r²SCAN+rVV10 force constants by finite differences in VASP, 4 runs (47 to 54 atoms): 2,500 to 9,658 s each on 32 vCPUs (AMD EPYC, Intel Xeon).", "r²SCAN+rVV10 force constants by finite differences in VASP (7 atoms): 1,352 s on 8 vCPUs (Intel Xeon)."]}